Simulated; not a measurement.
{"formula": "Ni12Pt3Cu", "space_group": "P4/mmm", "property": "Bader charges", "method": {"name": "r²SCAN, with Bader's analysis of the density", "program": "our DFT code", "known_error": "In our tests on over 100 crystals, our DFT code's and VASP's mean charges of an element differed by 0.01 e in the median, and by about 0.3 e at most, in perchlorates, where our DFT code's match a calculation with all the electrons."}, "notes": ["Sites are numbered by element in the order of the structure's list, and are given only where an element's atoms differ by 0.05 e or more.", "A Bader charge is not an oxidation state: in a salt it's usually smaller, and in an alloy it also counts how the atoms share the space.", "Our own script averages the atoms' charges, and gives any maximum of the density on a bond between two like atoms of a non-metal or metalloid to those atoms.", "Electrons between the atoms, as in an electride, count as an atom's unless the density has a maximum there.", "The values leave out spin–orbit coupling.", "The remaining notes are on the crystal's structure and ground state.", "r²SCAN can give a metal moments that are too large, or that the real one lacks, and can choose the wrong order."], "values": {"mean_charges_e": {"Ni": 0.17, "Pt": -0.68, "Cu": 0.03}, "charges_of_unlike_sites_e": {"Ni1": 0.24, "Ni2": 0.01, "Ni3": 0.22, "Ni4": 0.23, "Ni5": 0.1}, "mean_basin_volumes_Å3": {"Ni": 10.4, "Pt": 16.5, "Cu": 10.7}}, "structure": {"cell": {"a": 3.605, "c": 14.273}, "sites": [["Ni", "1a", 0, 0, 0], ["Ni", "1b", 0, 0, 0.5], ["Ni", "2g", 0, 0, 0.2547], ["Ni", "4i", 0, 0.5, 0.1279], ["Ni", "4i", 0, 0.5, 0.3817], ["Pt", "1c", 0.5, 0.5, 0], ["Pt", "2h", 0.5, 0.5, 0.2552], ["Cu", "1d", 0.5, 0.5, 0.5]], "relaxed_in": "r²SCAN", "starting_structure": "a calculated one from the Alexandria database"}, "ground_state": {"method": "r²SCAN", "program": "our DFT code", "energy_above_hull_meV_per_atom": 20, "magnetic_order": "ferromagnetic"}, "run_times": {"this_property": ["Our DFT code, r²SCAN single point with Bader charges (16 atoms, 1,296 k-points, spin-polarised): 4.2 min on 16 vCPUs (Intel Xeon)."]}}